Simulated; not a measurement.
{"formula": "Ca2MgZn3Ge4", "space_group": "P-4m2", "property": "optical response and colour of a metal", "method": {"name": "r²SCAN", "program": "dft", "known_error": "In our tests on 21 metals, its reflectance near 633 nm missed the measured one by 4 percentage points in the median, but by 19 to 28 in copper, TiN and AuAl₂, and in an earlier test by 38 in VN."}, "notes": ["The spectrum is that of independent particles, without local fields or spin–orbit coupling. The free electrons' damping isn't calculated, but taken as 0.1 eV. The transitions between bands are smeared by 0.1 eV, and their lifetimes, which would smooth peaks and dips, are left out.", "A reflectance is a flat surface's at normal incidence, and the colour is that of its mirror reflection in daylight. They and ε are means over polarisations. The film is free-standing and has that mean ε, and the sunlight is AM1.5G. The sphere is far smaller than the wavelength, and a value for a range is a mean over photon energy. The dip is the lowest clear local minimum from 390 to 750 nm, and its place is only rough.", "The lowest plasmon is taken as the first energy at which ε₁ rises through zero with an ε₂ under 2, or under 5 if that zero is sharp. The strongest peak of energy loss can lie far higher. Over 8 eV ε₁ often grazes zero, so the plasmon can be many eV wide, and another zero could have counted. Its energy hasn't been tested against measurement."], "structure": {"cell": {"a": 4.282, "c": 10.803}, "sites": [["Ca", "2g", 0, 0.5, 0.2581], ["Mg", "1a", 0, 0, 0], ["Zn", "1b", 0.5, 0.5, 0], ["Zn", "2g", 0, 0.5, 0.6331], ["Ge", "1c", 0.5, 0.5, 0.5], ["Ge", "1d", 0, 0, 0.5], ["Ge", "2g", 0, 0.5, 0.8566]], "relaxed_in": "r²SCAN", "starting_structure": "a calculated one from the Alexandria database"}, "values": {"unscreened_plasma_energy_of_free_electrons_eV": 4.9, "least_unscreened_plasma_energy_over_polarisations_eV": 1.42, "polarisation_of_plasmon_and_onset": "across c", "lowest_plasmon_eV": 13.89, "interband_onset_eV": null, "reflectance_percent": {"450 nm": 54, "550 nm": 46, "633 nm": 46, "650 nm": 46}, "permittivity_at_633_nm": {"ε1": 11, "ε2": 18}, "dip_in_reflectance": {"wavelength_nm": 750, "reflectance_percent": 42}, "interband_ε2": {"0.5 eV": 20, "0.75 eV": 13, "1 eV": 10, "1.25 eV": 8.4, "1.5 eV": 8.2, "2 eV": 18, "3 eV": 23, "5 eV": 6.8}, "colour_CIELAB": {"L*": 74, "a*": 2, "b*": -8, "C*": 8}, "sunlight_absorbed_by_an_opaque_piece_percent": 45, "daylight_through_a_10_nm_film_percent": 22, "width_of_hyperbolic_range_eV": 0.8, "absorption_of_a_small_sphere_in_water_um2_per_um3": {"400 to 700 nm": 10, "700 to 1350 nm": 7.3}, "mean_interband_ε2_from_800_to_2500_nm": 11}, "ground_state": {"method": "r²SCAN", "program": "dft", "energy_above_hull_meV_per_atom": 28, "magnetic_order": "none"}, "notes_on_the_results": {"notes": ["The free electrons' plasma energy is 4.90 eV (5.9 across c and 1.4 along c). The plasmon is given for light polarised across c, where the crystal conducts best. That polarisation's ε₁ first rises through zero at 1.60 eV, but with an ε₂ of 8.8 that is too damped to count as a plasmon. The lowest zero that is sharp, or has little loss, is the plasmon at 13.89 eV.", "Up to 8 eV, the mean ε₂ of the transitions between bands has a local peak of 25 at 2.8 eV. For light polarised across c, the ε₂ of the transitions between bands is already over 1 at 0.3 eV, the lowest energy that is looked at, so no onset is given. A clear window, in which it stays under 1 just above the plasmon, is looked for only where the plasmon lies under 5 eV.", "At 633 nm, by axis, ε is 4.7 + 13i across c and 24 + 29i along c. Depending on the polarisation, it reflects 41% across c and 55% along c, a contrast of 14 points.", "Between 0.5 and 5 eV, a small sphere of it in water absorbs with its most prominent peak at 1.54 eV, where its cross-section for each volume is 12 μm² per μm³ and ε is −1.8 + 9.0i for the polarisation that absorbs most. By 5 eV that cross-section has risen further, to 71. The sphere's plasmon needs ε₁ near −3.5 and a small ε₂.", "From 0.44 eV to 1.24 eV the crystal is hyperbolic: ε₁ is negative for one polarisation and positive for another, and in both larger in size than ε₂. The loss matters least at 0.93 eV, where ε is −30 + 15i across c and 19 + 9.5i along c. Its lower end is set by the positive ε₁, and just beyond it ε is 13 + 13i along c. Its upper end is set by the negative ε₁, and just beyond it ε is −11 + 11i across c."]}, "run_times": {"this_property": ["r²SCAN single point with independent-particle optics (10 atoms, 294 k-points, 147-point k-mesh for the optics, 130 bands, k·p interpolation between the k-points): 1.7 min on 4 vCPUs (AMD EPYC)."]}}